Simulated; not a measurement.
{"film": "RhAl", "face": "RhAl(110)", "precursor": "Rh(CH2CHCH2)(CO)2", "co_reactants": ["Al(CH3CH(CH2)CH3)3"], "abbreviations": {"CH3CH(CH2)CH3": "isobutyl, C4H9"}, "about": "A calculated cycle of thermal atomic layer deposition (ALD), in growth on one face of the film itself, so it says nothing of nucleation on another material. Its values are calculated, and use a measurement only where they say so. The precursor and the process may never have been tried, and volatility wasn't calculated. * marks an adsorbed species, (g) a gas and (s) a solid. Formulas show which atoms are joined, and no multiple bonds.", "caveat": "In rev-vdW-DF2's tests of this slab with Cl, CO and an adatom, a finer k-mesh than the energies' moved an energy of adsorption by up to 0.04 eV (2.3%), a wider cell (where the site was the same) by 0.009 eV (0.5%), and more held layers by 0.06 eV (3.7%), where the percentages are of those energies' mean size.", "series": ["Thermal ALD on RhAl(110) with Al(CH3CH(CH2)CH3)3, in which the metal's precursor changes", "Thermal ALD on RhAl(110) from Rh(CH2CHCH2)(CO)2, in which the co-reactant changes", "Thermal ALD from Rh(CH2CHCH2)(CO)2 and Al(CH3CH(CH2)CH3)3, in which the film or its face changes"], "conditions": "Rh(CH2CHCH2)(CO)2 at 10 Pa for 2 s, then Al(CH3CH(CH2)CH3)3 at 100 Pa for 10 s, each followed by 5 s in vacuum.", "method": {"slab": "The slab was cut from the crystal at rev-vdW-DF2's lattice (a = 2.990 Å), and is 6.4 Å thick, with its lowest 50% of atoms held and Al and Rh outermost. In rev-vdW-DF2 it had the lowest surface energy of 8 endings of 5 low-index faces that aren't polar, each in its smallest cell, at chemical potentials midway between those of the film's equilibria with its two neighbouring solids.", "dft": "Plane-wave PAW DFT in our DFT code. Each adsorbed fragment and each step was calculated alone on a slab about 11 to 14 Å wide. Learned potentials proposed poses and paths, and rev-vdW-DF2 gave the structures and the adsorbates' harmonic vibrations. r²SCAN+rVV10, optB88-vdW and RPBE are single points on those. optB88-vdW is close kin to rev-vdW-DF2, so their agreement shows little. RPBE has no dispersion, and can leave a molecule unbound on those structures, which acts as a false barrier to its landing, so its kinetics means little for bulky precursors.", "network": "The steps were listed by rule: the loss of each ligand, the scissions of small fragments, chosen transfers of H and of ligands, and the ways to volatile products. A step outside that list may be faster. A metal complex or silane that any of our cycles doses is taken only in the pose in which it lands, even where a step makes it on the face. Some have a form that is lower by 0.2 to about 2 eV, so such a step can be far too slow. A larger ligand breaks down only by the one or two routes that a rough search with the learned potential PET-MAD found easiest, and takes H in one order. That choice matters: for one Ru precursor, adding other cycles' carbon fragments cut the growth 7 to 600 times, and the precursor's own deposition thousands of times. The co-reactant by itself runs on all this cycle's steps, which depend on the precursor's ligands, so its own deposit, and whether growth counts as self-limited, can differ greatly between cycles on one face.", "rates": "Harmonic transition-state theory, on the adsorbates' own modes less a saddle's lowest, with those under 50 cm⁻¹ raised to that, and ideal gases with their full entropy. There's no tunnelling, and equivalent paths count once. Diffusion and a molecule's landing in its adsorbed state are assumed to have no barrier. An atom joins or leaves a solid, with no barrier, as a bare adatom. On a flat face a lone one usually lies well above the solid, so the last ligand may leave more easily at a real step or island. A metal atom can also do so with one of the face's O, as at a kink, and in a further run with one halogen. Either can give etching, which may or may not be real. Where DFT's layers of a compound film's own elements, or of Al or Zn, gather into islands, atoms also pass straight between those and the solids, which can speed etching as well as growth, though a step's values are a lone adatom's. Other atoms first have to leave theirs.", "simulation": "Our own mean-field rate equations, with 15 sites a nm² and nothing fitted to measurements, ran from the clean face for up to 100 cycles. Residues can go on building up for thousands, so even a growth that isn't marked as still changing may later fall, or stop. By-products never return, one with a metal, Si or B but no C or H leaves no faster than its vapour pressure in that functional allows (where it isn't also a reactant, and the calculated solids and 100 Pa of O2 can make it up; RPBE's is often many powers of ten above the others', and can give false etching), and the face keeps its structure. In a cycle, residues stay on top and block the face, and a solid that their chemical potentials favour is only noted. The precursor was also run by itself, on the steps that all its cycles on this face share, and once more with its metal's carbides, nitrides, oxides and phosphides free to grow and one atomic layer of the film within reach. Any carbon of its own can also become graphite, with no barrier, in a third such run, and in no other. In those three its own O, and its N except on a nitride, are crowded as its other fragments are. No other solid has a surface of its own, so the model can miss the growth of an oxide that ends a real window. The cycles ended sooner only where they repeated exactly, or were very slow to integrate. Any others are marked as still changing if their deposit varied by over 5% plus 0.005 atoms a nm² in the last 30, unless they swing. A swing's mean can depend on the time steps. The metal and each calculated compound of the film's two elements can grow, with no barrier to nucleation or to mixing, though a bare metal atom reaches a compound only through its pure solid, and one atomic layer of the earlier film can react in each cycle, or in the whole of a reactant's run by itself. Many windows rest on that depth. Bare foreign adatoms that are under 1e-20 a site name no solid, unless the face also holds islands of them, or bare carbon chains.", "crowding": "A fragment's binding weakens as in DFT's layers of it, or of one with the same two or more atoms other than H, and steeply beyond the densest, which a small cell can make too sharp for a large ligand. Any other, and NH3, is raised by the layer's spreading pressure times its van der Waals footprint, and if it's volatile by at most its binding. Any attraction in DFT's layers is left out, unless single atoms gather into islands. A gas with a calculated vapour pressure counts as volatile above 1e-4 Pa, a sharp switch that can itself start or stop the growth. Only this cycle's own layers lend their curves, so another cycle on this face may crowd the same fragment differently. A molecule that may lie on top of the layer takes almost no room, so one that evaporates slowly can pile up past a layer. A metal complex's saddle is raised as its reactants are, and any other by the mean of its two sides. There are no hydrogen bonds between unlike species, so NH3 and H2O are hindered too much. In 5678 of our rev-vdW-DF2 calculations of a fragment or a saddle in a layer of another, made after this rule was chosen, the mean rise was 0.52 eV, and 0.80 eV by this rule, whose mean error was 0.50 eV (77% of the rises' mean size). 40% of those layers were of O, CO, Cl or F, and 75% on pure metals. A full layer can jam, since a step's products need their whole size in it, which can give a false lack of growth. Growth can be very sensitive to those sizes: making one residue 7% smaller cut one cycle's a hundredfold, and giving fragments that differ only in H their own sizes, in place of one, moved some onsets by over 200 K, in several functionals alike. The model also assumes that H crowds only H, that bare metal atoms crowd only each other, that a co-reactant's own O, N, halogen, Si, B, Al or Zn species crowd only each other (but for O beside a halide or oxide precursor), and that all the rest crowd each other. In DFT's layers those groups do crowd each other. The assumption stands in for a real layer's defects and for reactions on top of it, so the groups' amounts can add up to more than a real face holds. One further run has a single group. Where a layer was calculated in two cells, and its lone fragment binds more strongly in the wider one than in the narrower, that gain is left out, as is any smaller repulsion."}, "checks_against_measurements": ["This model missed our pass mark against published processes (70% of each outcome right, and temperatures within 50 K, better than guessing their median and 75% in order). So did an earlier version, whose cases guided its changes. It ran at its own doses, on flat faces, and is fitted to no case, but wasn't built blind to any. Growth counted, self-limited or not, at any temperature that the paper tried, unless one foreign solid stayed favoured. The figures are rev-vdW-DF2's. Its new cases are too few for a pass. Of 6 processes that grew the metal, it grew it in 3, but all of those are just old cases with one more dose. In 6 that grew an oxide or a nitride, it grew no metal, but nothing else either. For 7 precursors, its temperatures of decomposition were a mean 219 K from the published ones (42% of the absolute temperature; +162 K with its sign), or 120 K (23%; +40 K) if their carbon can become graphite, against 85 K for guessing their median. Many of the published ones are only upper bounds, and one is disputed. On the old cases, which are no test of the changes, it grew the metal in 19 of the 24 that did (RPBE in 4, and rev-vdW-DF2 in 2 if every adsorbate crowds every other), and wrongly in 3 of the 11 that didn't. It was off by 78 K (16%; +58 K) in 18 lowest reported temperatures of growth, against 47 K for guessing, and by 267 K (50%; +255 K) in 8 of decomposition, or 126 K (24%; +37 K) with graphite, against 86 K. Temperatures outside 50 to 650 °C count as those ends, and without graphite 9 of the 15 precursors didn't decompose below 650 °C. Most of the processes that grew the metal burn the ligands of Ru, Rh or Ir, and none confirms the model's growth from a chloride, or of a silicide or an aluminide.", "Against the tabulated enthalpies of 26 whole reactions of 12 precursors (halides, carbonyls and RuO₄), for each molecule of precursor, the mean absolute error was 1.57 eV (47% of the mean size) in rev-vdW-DF2, 1.59 (47%) in r²SCAN+rVV10, 1.94 (57%) in optB88-vdW and 1.76 (52%) in RPBE. Every one was too far uphill in every method, so the methods' spread doesn't show this error. VASP repeated three of them in all but RPBE, and was a further 0.05 to 0.36 eV uphill (2% to 13% of the error). In rev-vdW-DF2, 93 differences between them of over 0.3 eV (5.1 on average) were 15% off, and 95% had the right sign. So rev-vdW-DF2 missed our pass mark (0.5 eV and 15%). For 3 that burn two precursors' ligands, the mean absolute error was 5.53 eV (8.9% of the mean size) in rev-vdW-DF2, 4.46 (7.1%) in r²SCAN+rVV10, 5.67 (9.1%) in optB88-vdW and 4.88 (7.8%) in RPBE. So rev-vdW-DF2 missed our pass mark (the same).", "Against 15 barriers of small molecules on Ru, Rh, Ir and NiAl, derived from measurements (three are those of functionals that match molecular beams, one of them RPBE), the mean absolute error was 0.41 eV (46% of the mean size) in rev-vdW-DF2, 0.50 (55%) in r²SCAN+rVV10, 0.35 (39%) in optB88-vdW and 0.16 (18%) in RPBE. On average rev-vdW-DF2 put the 7 from the gas 0.56 eV (77%) too low, the 5 splittings on the surface 0.29 eV (31%) too low and the 3 recombinations 0.28 eV (22%) too high. In rev-vdW-DF2, 29 differences between them of over 0.2 eV (0.87 on average) were 58% off, and 86% had the right sign. So rev-vdW-DF2 missed our pass mark (0.2 eV and 25%, with differences under 50% off and 85% right in sign). RPBE met it. Trends between faces are barely tested. No measured case had a halogen, a precursor or a large ligand, or was on Mo or a silicide.", "Against 9 binding energies of H, O and small molecules on Ru, Rh and Ir, derived from measurements, the mean absolute error was 0.33 eV (29% of the mean size) in rev-vdW-DF2, 0.49 (43%) in r²SCAN+rVV10, 0.33 (29%) in optB88-vdW and 0.29 (25%) in RPBE. In rev-vdW-DF2, all of them were too strong. RPBE's error is mostly that of NH₃ and two alkanes, which it binds too weakly or not at all. In rev-vdW-DF2, 7 differences between them of over 0.2 eV (0.61 on average) were 25% off, and 100% had the right sign. So rev-vdW-DF2 missed our pass mark (0.2 eV and 25%, with differences under 50% off and 85% right in sign). Trends between faces are barely tested. No measured case had a halogen, a precursor or a large ligand, or was on Mo or a compound."], "this_network": {"fragments": 64, "steps": {"with a saddle": 92, "with no saddle on their lowest proposed path": 3, "with an estimated top": 1}, "layers": 14}, "how_steps_are_given": "Each functional's list is the reaction energy and the barrier (electronic, in eV), and log10 of the rate constant per second at 200, 300 and 400 °C. All are for the bare face, and count from reactants that lie apart, so crowding changes them. A rate is the constant times each reactant's coverage, and a landing's is for one site at its dose's pressure. The bonds and the prefactor are rev-vdW-DF2's, and the prefactor goes with the electronic barrier at 300 °C. The lists of fastest steps rank only scissions, chosen transfers and desorption, and not additions or most other reverse steps, which may be faster.", "cycle": {"simulation": "rev-vdW-DF2's at 225 °C", "outcome": "growth, off the film's composition, with solid C favoured; the deposit rises steeply with a longer dose of Rh(CH2CHCH2)(CO)2, to several layers", "its last cycle's balance for each Rh atom, to two figures, without traces but with side reactions, which an endless supply of gas can make huge": "0.67 Al(CH3CH(CH2)CH3)3(g) + Rh(CH2CHCH2)(CO)2(g) → 0.65 RhAl(s) + 0.35 Rh(s) + 2 CH3C(CH2)CH3(g) + 0.32 CH3CHCH2(g) + 0.66 CH2CCH2(g) + 2 CO(g) + 1.1 H2(g)", "route": "One closed route along that cycle's net flows, for one unit of RhAl. Others run beside it, so its net reaction needn't be the balance.", "net": {"reaction": "Al(CH3CH(CH2)CH3)3(g) + Rh(CH2CHCH2)(CO)2(g) → RhAl(s) + 3 CH3C(CH2)CH3(g) + 1/2 CH3CHCH2(g) + 1/2 CH2CCH2(g) + 2 CO(g) + 3/2 H2(g)", "electronic energy, and free energy at 200, 300 and 400 °C with each gas at 1 bar, in eV": {"rev-vdW-DF2": [1.53, -2.8, -3.58, -4.36], "r²SCAN+rVV10": [1.74, -2.59, -3.38, -4.16], "optB88-vdW": [1.62, -2.71, -3.49, -4.27], "RPBE": [0.91, -3.42, -4.21, -4.99]}, "agreement": "The functionals agree on the sign at 300 °C, where they differ by up to 0.83 eV, or 23% of its mean size.", "by_other_methods": {"about": "Enthalpy at 298 K, partly from measurement. The gases and the solid's free atoms are in each method, in Gaussians, with rev-vdW-DF2's vibrations. The atoms condense by their elements' measured enthalpies of sublimation (CRC Handbook, 2000), and a compound forms from its elements in rev-vdW-DF2. It has no spin–orbit coupling, whose lowering of a heavy atom would put deposition further downhill. No rate or simulation uses it. Against the tabulated enthalpies of 12 reductions of gaseous halides and oxides by H₂, the mean absolute error was 0.46 eV (20% of the mean size) in ωB97M-V, 0.55 (23%) in ωB97M(2) and 0.35 (15%) in CCSD(T). So ωB97M-V missed our pass mark (0.5 eV and 15%). On the 26 reactions by which the slabs' methods were checked, the mean absolute error was 0.72 eV (21% of the mean size) in ωB97M-V, 0.85 (25%) in ωB97M(2) and 0.32 (9.4%) in CCSD(T). On the 3 that burn ligands, the mean absolute error was 1.68 eV (2.7% of the mean size) in ωB97M-V, 1.68 (2.7%) in ωB97M(2) and 0.32 (2.1%) in CCSD(T) (on the 1 that gave a value). No scored case had Rh or Ir.", "enthalpy_at_25_°C_eV": {"CCSD(T)": 0.59, "ωB97M-V": 0.37, "ωB97M(2)": 1.01}}}, "doses": [{"dose": "Rh(CH2CHCH2)(CO)2", "sum": "Rh(CH2CHCH2)(CO)2(g) → Rh(s) + 1/2 CH3CHCH2(g) + 1/2 CH2CCH2(g) + 2 CO(g)", "steps": [{"step": "Rh(CH2CHCH2)(CO)2(g) → Rh(CH2CHCH2)(CO)2*", "rev-vdW-DF2": [-2.96, 0.0, 3.8, 3.7, 3.7], "r²SCAN+rVV10": [-3.33, 0.0, 3.8, 3.7, 3.7], "optB88-vdW": [-2.89, 0.0, 3.8, 3.7, 3.7], "RPBE": [-1.47, 0.0, 3.8, 3.7, 3.7]}, {"step": "Rh(CH2CHCH2)(CO)2* → Rh(CH2CHCH2)(CO)* + CO*", "rev-vdW-DF2": [-0.41, 0.28, 10.0, 10.5, 10.9], "r²SCAN+rVV10": [-0.46, 0.27, 10.1, 10.6, 11.0], "optB88-vdW": [-0.42, 0.26, 10.2, 10.7, 11.1], "RPBE": [-0.52, 0.2, 10.9, 11.3, 11.5], "bonds_at_the_saddle": "Rh–C 2.88 Å", "log10_prefactor": 13.0}, {"step": "Rh(CH2CHCH2)(CO)* → Rh(CH2CHCH2)* + CO*", "rev-vdW-DF2": [0.36, 0.7, 5.4, 6.6, 7.5], "r²SCAN+rVV10": [0.35, 0.63, 6.1, 7.2, 8.0], "optB88-vdW": [0.35, 0.75, 4.8, 6.2, 7.1], "RPBE": [0.2, 0.92, 3.1, 4.7, 5.8], "bonds_at_the_saddle": "Rh–C 2.52 Å", "log10_prefactor": 12.8}, {"step": "Rh(CH2CHCH2)* → Rh* + CH2CHCH2*", "times": "1/2", "note": "Its top is the highest of several saddles.", "rev-vdW-DF2": [0.28, 1.02, 2.6, 4.4, 5.7], "r²SCAN+rVV10": [0.32, 1.06, 2.2, 4.1, 5.4], "optB88-vdW": [0.31, 1.02, 2.7, 4.4, 5.7], "RPBE": [0.49, 1.31, -0.5, 1.9, 3.5], "bonds_at_the_saddle": "Rh–C 3.11 Å", "log10_prefactor": 13.4}, {"step": "Rh(CH2CHCH2)* → Rh(CH2CHCH)* + H*", "times": "1/2", "rev-vdW-DF2": [0.13, 0.71, 6.4, 7.5, 8.2], "r²SCAN+rVV10": [0.11, 0.67, 6.8, 7.8, 8.5], "optB88-vdW": [0.28, 0.87, 4.7, 6.1, 7.0], "RPBE": [0.54, 1.02, 3.1, 4.7, 5.8], "bonds_at_the_saddle": "C–H 1.68 Å", "log10_prefactor": 13.7}, {"step": "Rh(CH2CHCH)* → Rh* + CH2CHCH*", "times": "1/2", "rev-vdW-DF2": [0.7, 0.94, 3.5, 5.2, 6.5], "r²SCAN+rVV10": [0.66, 0.96, 3.3, 5.1, 6.3], "optB88-vdW": [0.64, 0.87, 4.3, 5.9, 7.0], "RPBE": [0.62, 0.9, 4.0, 5.6, 6.8], "bonds_at_the_saddle": "Rh–C 2.92 Å", "log10_prefactor": 13.5}, {"step": "CH2CHCH* → CH2CCH* + H*", "times": "1/2", "rev-vdW-DF2": [-0.43, 0.82, 5.6, 6.9, 7.9], "r²SCAN+rVV10": [-0.51, 0.85, 5.4, 6.7, 7.6], "optB88-vdW": [-0.33, 0.89, 4.9, 6.3, 7.3], "RPBE": [-0.35, 0.94, 4.4, 5.9, 7.0], "bonds_at_the_saddle": "C–H 1.49 Å", "log10_prefactor": 14.1}, {"step": "CH2CHCH2* + H* → CH3CHCH2*", "times": "1/2", "rev-vdW-DF2": [0.12, 0.78, 4.6, 6.1, 7.2], "r²SCAN+rVV10": [0.17, 0.81, 4.3, 5.9, 7.0], "optB88-vdW": [0.03, 0.81, 4.3, 5.9, 7.0], "RPBE": [-0.07, 0.76, 4.9, 6.3, 7.4], "bonds_at_the_saddle": "C–H 1.55 Å", "log10_prefactor": 13.0}, {"step": "CH3CHCH2* → CH3CHCH2(g)", "times": "1/2", "rev-vdW-DF2": [1.03, 1.03, 6.9, 8.6, 9.8], "r²SCAN+rVV10": [1.19, 1.19, 5.1, 7.2, 8.6], "optB88-vdW": [0.98, 0.98, 7.4, 9.0, 10.2], "RPBE": [0.2, 0.2, 13.0, 13.1, 13.1], "log10_prefactor": 17.7}, {"step": "CH2CCH* + H* → CH2CCH2*", "times": "1/2", "rev-vdW-DF2": [0.29, 1.09, 1.7, 3.8, 5.3], "r²SCAN+rVV10": [0.46, 1.22, 0.4, 2.7, 4.3], "optB88-vdW": [0.14, 1.07, 1.9, 3.9, 5.4], "RPBE": [0.25, 1.01, 2.5, 4.5, 5.8], "bonds_at_the_saddle": "C–H 1.62 Å", "log10_prefactor": 13.4}, {"step": "CH2CCH2* → CH2CCH2(g)", "times": "1/2", "rev-vdW-DF2": [1.63, 1.63, 1.0, 3.8, 5.8], "r²SCAN+rVV10": [1.8, 1.8, -0.9, 2.3, 4.5], "optB88-vdW": [1.57, 1.57, 1.6, 4.3, 6.3], "RPBE": [0.65, 0.65, 11.4, 12.5, 13.1], "log10_prefactor": 18.2}, {"step": "CO* → CO(g)", "times": "2", "rev-vdW-DF2": [1.88, 1.88, -3.6, -0.3, 2.0], "r²SCAN+rVV10": [2.06, 2.06, -5.5, -1.9, 0.7], "optB88-vdW": [1.81, 1.81, -2.9, 0.3, 2.5], "RPBE": [1.52, 1.52, 0.2, 2.9, 4.7], "log10_prefactor": 16.3}, {"step": "Rh* → Rh(s)", "reaction_energy_eV": {"rev-vdW-DF2": -1.04, "r²SCAN+rVV10": -1.07, "optB88-vdW": -0.93, "RPBE": -0.76}}]}, {"dose": "Al(CH3CH(CH2)CH3)3", "sum": "Rh(s) + Al(CH3CH(CH2)CH3)3(g) → RhAl(s) + 3 CH3C(CH2)CH3(g) + 3/2 H2(g)", "steps": [{"step": "Al(CH3CH(CH2)CH3)3(g) → Al(CH3CH(CH2)CH3)3*", "rev-vdW-DF2": [-1.73, 0.0, 4.8, 4.7, 4.7], "r²SCAN+rVV10": [-2.06, 0.0, 4.8, 4.7, 4.7], "optB88-vdW": [-1.77, 0.0, 4.8, 4.7, 4.7], "RPBE": [0.54, 0.54, -6.9, -5.9, -5.1]}, {"step": "Al(CH3CH(CH2)CH3)3* → Al(CH3CH(CH2)CH3)2* + CH3CH(CH2)CH3*", "note": "Its lowest proposed path had no saddle. Any further barrier is the height of a pose on that path over the lowest one.", "rev-vdW-DF2": [-0.66, 0.0, 13.0, 13.1, 13.1], "r²SCAN+rVV10": [-0.63, 0.0, 13.0, 13.1, 13.1], "optB88-vdW": [-0.67, 0.0, 13.0, 13.1, 13.1], "RPBE": [-0.79, 0.0, 13.0, 13.1, 13.1], "log10_prefactor": 13.1}, {"step": "Al(CH3CH(CH2)CH3)2* → Al(CH3CH(CH2)CH3)* + CH3CH(CH2)CH3*", "rev-vdW-DF2": [0.01, 0.39, 8.2, 9.0, 9.5], "r²SCAN+rVV10": [0.01, 0.38, 8.4, 9.1, 9.6], "optB88-vdW": [0.12, 0.46, 7.5, 8.4, 9.0], "RPBE": [-0.33, 0.3, 9.2, 9.8, 10.2], "bonds_at_the_saddle": "Al–C 2.69 Å", "log10_prefactor": 12.4}, {"step": "Al(CH3CH(CH2)CH3)* → Al* + CH3CH(CH2)CH3*", "rev-vdW-DF2": [0.83, 1.38, -2.0, 0.5, 2.2], "r²SCAN+rVV10": [0.92, 1.47, -3.0, -0.3, 1.5], "optB88-vdW": [0.89, 1.41, -2.3, 0.2, 2.0], "RPBE": [1.3, 1.87, -7.1, -3.8, -1.4], "bonds_at_the_saddle": "Al–C 2.64 Å", "log10_prefactor": 12.6}, {"step": "CH3CH(CH2)CH3* → CH3C(CH2)CH3* + H*", "times": "3", "rev-vdW-DF2": [-0.41, 0.45, 8.9, 9.6, 10.0], "r²SCAN+rVV10": [-0.52, 0.41, 9.3, 9.9, 10.3], "optB88-vdW": [-0.32, 0.54, 7.9, 8.7, 9.3], "RPBE": [-0.17, 0.62, 7.1, 8.1, 8.8], "bonds_at_the_saddle": "C–H 1.39 Å", "log10_prefactor": 13.5}, {"step": "CH3C(CH2)CH3* → CH3C(CH2)CH3(g)", "times": "3", "rev-vdW-DF2": [0.93, 0.93, 8.1, 9.6, 10.7], "r²SCAN+rVV10": [1.1, 1.1, 6.3, 8.1, 9.5], "optB88-vdW": [0.89, 0.89, 8.5, 10.0, 11.0], "RPBE": [-0.1, 0.0, 13.0, 13.1, 13.1], "log10_prefactor": 17.8}, {"step": "Rh(s) + Al* → RhAl(s)", "reaction_energy_eV": {"rev-vdW-DF2": -1.54, "r²SCAN+rVV10": -1.76, "optB88-vdW": -1.51, "RPBE": -1.76}}, {"step": "2 H* → H2*", "times": "3/2", "rev-vdW-DF2": [0.47, 0.48, 7.8, 8.9, 9.7], "r²SCAN+rVV10": [0.49, 0.49, 7.6, 8.8, 9.6], "optB88-vdW": [0.45, 0.48, 8.0, 9.1, 9.9], "RPBE": [0.43, 0.45, 8.3, 9.3, 10.0], "bonds_at_the_saddle": "H–H 1.18 Å", "log10_prefactor": 13.2}, {"step": "H2* → H2(g)", "times": "3/2", "rev-vdW-DF2": [0.52, 0.52, 9.4, 10.3, 10.9], "r²SCAN+rVV10": [0.71, 0.71, 7.3, 8.5, 9.4], "optB88-vdW": [0.41, 0.41, 10.5, 11.2, 11.6], "RPBE": [0.3, 0.3, 11.7, 12.1, 12.5], "log10_prefactor": 14.8}]}]}, "competing_reactions": {"fastest_steps_of_each_reactant_and_ligand": {"Rh(CH2CHCH2)(CO)2*": [{"step": "Rh(CH2CHCH2)(CO)2* → Rh(CH2CHCH2)(CO)* + CO*", "values": "as above"}, {"step": "Rh(CH2CHCH2)(CO)2* → Rh(CO)2* + CH2CHCH2*", "rev-vdW-DF2": [-0.3, 0.53, 8.6, 9.5, 10.1], "r²SCAN+rVV10": [-0.29, 0.51, 8.8, 9.6, 10.2], "optB88-vdW": [-0.26, 0.51, 8.8, 9.6, 10.2], "RPBE": [-0.15, 0.77, 6.0, 7.3, 8.3], "bonds_at_the_saddle": "Rh–C 2.81 Å", "log10_prefactor": 14.1}, {"step": "Rh(CH2CHCH2)(CO)2* + H* → Rh(CO)2* + CH3CHCH2*", "note": "Its top is the highest of several saddles.", "rev-vdW-DF2": [-0.18, 0.76, 4.7, 6.1, 7.1], "r²SCAN+rVV10": [-0.12, 0.84, 3.9, 5.4, 6.5], "optB88-vdW": [-0.23, 0.78, 4.5, 6.0, 7.0], "RPBE": [-0.22, 0.97, 2.5, 4.3, 5.6], "bonds_at_the_saddle": "Rh–C 2.26 Å, C–H 1.65 Å", "log10_prefactor": 12.8}, {"step": "Rh(CH2CHCH2)(CO)2* → Rh(CH2CHCH2)(CO)2(g)", "rev-vdW-DF2": [2.96, 2.96, -12.1, -6.8, -3.1], "r²SCAN+rVV10": [3.33, 3.33, -16.1, -10.0, -5.8], "optB88-vdW": [2.89, 2.89, -11.4, -6.2, -2.6], "RPBE": [1.47, 1.47, 3.7, 6.3, 8.1], "log10_prefactor": 19.2}], "Al(CH3CH(CH2)CH3)3*": [{"step": "Al(CH3CH(CH2)CH3)3* → Al(CH3CH(CH2)CH3)2* + CH3CH(CH2)CH3*", "values": "as above"}, {"step": "Al(CH3CH(CH2)CH3)3* → Al(CH3CH(CH2)CH3)3(g)", "rev-vdW-DF2": [1.73, 1.73, 0.5, 3.8, 6.0], "r²SCAN+rVV10": [2.06, 2.06, -3.0, 0.8, 3.5], "optB88-vdW": [1.77, 1.77, 0.0, 3.4, 5.7], "RPBE": [-0.54, 0.0, 13.0, 13.1, 13.1], "log10_prefactor": 18.9}], "CH2CHCH2*": [{"step": "CH2CHCH2* → CH2CHCH* + H*", "rev-vdW-DF2": [0.54, 1.05, 3.1, 4.8, 6.0], "r²SCAN+rVV10": [0.45, 1.0, 3.7, 5.3, 6.4], "optB88-vdW": [0.61, 1.13, 2.3, 4.1, 5.4], "RPBE": [0.67, 1.18, 1.8, 3.7, 5.1], "bonds_at_the_saddle": "C–H 1.65 Å", "log10_prefactor": 14.1}], "CO*": [{"step": "CO* → CO(g)", "values": "as above"}, {"step": "CO* → C* + O*", "rev-vdW-DF2": [1.41, 2.69, -16.0, -11.1, -7.7], "r²SCAN+rVV10": [1.41, 2.88, -17.9, -12.7, -9.0], "optB88-vdW": [1.26, 2.67, -15.8, -10.9, -7.5], "RPBE": [1.98, 3.08, -20.1, -14.5, -10.6], "bonds_at_the_saddle": "C–O 1.78 Å", "log10_prefactor": 12.6}], "CH3CH(CH2)CH3*": [{"step": "CH3CH(CH2)CH3* → CH3C(CH2)CH3* + H*", "values": "as above"}]}, "the_precursor_alone": {"about": "One dose and purge of the precursor on the clean face at 400 °C, in rev-vdW-DF2's simulation.", "gases_given_off_less_taken_up_per_nm2": {"CO(g)": 9.9, "H2(g)": 5.1, "Rh(CH2CHCH2)(CO)2(g)": -5.0, "C2H2(g)": 0.96, "CH3CHCH2(g)": 0.77}, "left_on_each_nm2": {"CH2CCH*": 2.7, "C2*": 1.3, "Rh*": 0.51}, "one_of_its_routes": "Rh(CH2CHCH2)(CO)2(g) → Rh(s) + CH2CCH* + 2 CO(g) + H2(g)", "steps": [{"step": "Rh(CH2CHCH2)(CO)2(g) → Rh(CH2CHCH2)(CO)2*", "values": "as above"}, {"step": "Rh(CH2CHCH2)(CO)2* → Rh(CO)2* + CH2CHCH2*", "values": "as above"}, {"step": "Rh(CO)2* → Rh(CO)* + CO*", "rev-vdW-DF2": [0.37, 0.65, 6.3, 7.5, 8.4], "r²SCAN+rVV10": [0.34, 0.61, 6.8, 8.0, 8.8], "optB88-vdW": [0.32, 0.63, 6.5, 7.7, 8.5], "RPBE": [0.16, 0.62, 6.7, 7.8, 8.6], "bonds_at_the_saddle": "Rh–C 2.63 Å", "log10_prefactor": 13.3}, {"step": "CH2CHCH2* → CH2CHCH* + H*", "values": "as above"}, {"step": "CH2CHCH* → CH2CCH* + H*", "values": "as above"}, {"step": "Rh(CO)* → Rh* + CO*", "rev-vdW-DF2": [0.17, 0.42, 8.1, 8.8, 9.4], "r²SCAN+rVV10": [0.16, 0.38, 8.6, 9.2, 9.7], "optB88-vdW": [0.18, 0.46, 7.7, 8.5, 9.1], "RPBE": [0.15, 0.56, 6.6, 7.6, 8.4], "bonds_at_the_saddle": "Rh–C 2.50 Å", "log10_prefactor": 12.6}, {"step": "CO* → CO(g)", "times": "2", "values": "as above"}, {"step": "2 H* → H2*", "values": "as above"}, {"step": "H2* → H2(g)", "values": "as above"}, {"step": "Rh* → Rh(s)", "values": "as above"}]}, "by_thermodynamics": {"about": "Each reactant's most favourable overall reaction by itself or with the film, whatever its rate, among the calculated solids and this network's gases, by rev-vdW-DF2's free energy at 300 °C.", "Rh(CH2CHCH2)(CO)2": {"reaction": "4/3 RhAl(s) + Rh(CH2CHCH2)(CO)2(g) → 2/3 Al2O3(s) + 7/3 Rh(s) + 15/4 C(s) + 5/4 CH4(g)", "electronic energy, and free energy at 200, 300 and 400 °C with each gas at 1 bar, in eV": {"rev-vdW-DF2": [-6.98, -6.38, -6.26, -6.13], "r²SCAN+rVV10": [-7.45, -6.85, -6.73, -6.6], "optB88-vdW": [-7.31, -6.71, -6.59, -6.46], "RPBE": [-4.57, -3.97, -3.85, -3.72]}, "agreement": "The functionals agree on the sign at 300 °C, where they differ by up to 2.88 eV, or 49% of its mean size."}, "Al(CH3CH(CH2)CH3)3": {"reaction": "Al(CH3CH(CH2)CH3)3(g) → 1/4 Al4C3(s) + 9/2 C(s) + 27/4 CH4(g)", "electronic energy, and free energy at 200, 300 and 400 °C with each gas at 1 bar, in eV": {"rev-vdW-DF2": [-2.94, -6.81, -7.52, -8.21], "r²SCAN+rVV10": [-3.08, -6.95, -7.65, -8.34], "optB88-vdW": [-2.96, -6.83, -7.54, -8.23], "RPBE": [-3.07, -6.94, -7.64, -8.34]}, "agreement": "The functionals agree on the sign at 300 °C, where they differ by up to 0.13 eV, or 2% of its mean size."}}, "decomposition_in_the_gas": {"method": "Single points in Gaussian bases in our DFT code, on PBE0-D3(BJ) structures, for the single steps that a search with the learned potential OrbMol-v2 found likeliest. Saddles have transition-state theory's rates, and bonds that break without one a ceiling, from rejoining at every collision. The rates are for 10 Pa of the vapour in 100 Pa of N2, and are forward ones alone, so less is lost where the products rejoin. Surfaces, chains and routes of several steps aren't counted, and can be far faster. Against 5 measured rates of silanes' and aluminium alkyls' eliminations at high pressure, the rates were off by a mean factor of 18.1 in ωB97M-V, 19.8 in PBE0-D3(BJ) and 86.0 in r²SCAN-D4. As free-energy barriers, in ωB97M-V, 8 differences between them of over 0.2 eV (0.68 on average) were 29% off, and 100% had the right sign. So ωB97M-V missed our pass mark (tenfold, with differences under 50% off and 85% right in sign). No transition metal's rate was checked, nor the slowing at low pressure. These rates aren't in the simulation.", "Rh(CH2CHCH2)(CO)2": {"fastest_at_400_°C": "Rh(CH2CHCH2)(CO)2 → Rh(CH2CHCH2)(CO) + CO", "log10 of a ceiling on the calculated channels' forward rate per second at 200, 300 and 400 °C": {"ωB97M-V": [-1.3, 1.8, 3.7], "PBE0-D3(BJ)": [-3.8, 0.0, 2.5], "r²SCAN-D4": [-5.3, -1.3, 1.5], "ωB97M(2)": [-3.3, 0.4, 2.8], "CCSD(T)": [-2.2, 1.2, 3.3]}}, "Al(CH3CH(CH2)CH3)3": {"fastest_at_400_°C": "Al(CH3CH(CH2)CH3)3 → AlH(CH3CH(CH2)CH3)2 + CH3C(CH2)CH3", "doubts": ["Some of these results are doubtful; see the notes after them."], "log10 of the calculated channels' forward rate per second at 200, 300 and 400 °C": {"ωB97M-V": [1.4, 3.6, 5.1], "PBE0-D3(BJ)": [2.2, 4.3, 5.7], "r²SCAN-D4": [3.6, 5.4, 6.4], "ωB97M(2)": [1.1, 3.3, 4.9], "CCSD(T)": [1.1, 3.3, 4.9]}, "notes_on_the_results": {"doubts": ["This molecule is one of the check's. At 140 °C and high pressure, ωB97M-V's rate for single molecules is 280 times too fast."]}}}}, "simulated_growth": {"about": "Simulated every 25 °C. Growth is the metal's atoms a nm² in the last cycle, and counts from 0.15. It's unlimited, as in chemical vapour deposition, if it's over 30 or if a dose of the precursor by itself still deposits over a quarter as much after 200 to 1,900 s of it, on the shared steps, which lack any traps or routes that this cycle's add. That deposit may then still be changing, by tenfold or more. What one reactant deposits otherwise is named at about that share, and etching is a net loss of the metal. Such rates assume an endless supply of gas. Self-limited growth needn't be saturated, since the cycle may clear the residues that stop a reactant by itself. A window is where growth is self-limited, the metal's share of the deposit is within 9 at.% of the film's, the precursor doesn't go on depositing with its residues, and no foreign solid is named. One is named only if it's favoured at the end of every dose (in unlimited growth, of the precursor's), among the elements and the incomplete set of compounds, nearly all binary, that were calculated. The face also has to hold over one atom a nm² of each of its foreign elements, even if only in whole ligands, so a solid may be favoured within a window too. Of several, the one that gains most for each of its atoms is named, though another may be more stable. Where the cycles swing, and no solid passes that test in all of them, one that passes it in over half of them is named. Wherever growth passed those tests as self-limited, up to five cycles were also run with the precursor's dose 100 times as long, and likewise with that of any co-reactant with Al or Zn. The precursor's part of a deposit is its metal, and that co-reactant's is all the rest. Unless that part was then under 4.5 atoms a nm², or under 7.5 times the usual growth, whole runs followed with the dose 10 and 100 times as long, and one that swings gives its mean. A rise from one length to the next is steep if each usual dose's length adds over 0.15 atoms a nm², and over a quarter of the usual growth. Growth doesn't count as self-limited where that part passes 45 atoms a nm² (80 for the precursor on a metal, with a co-reactant of Si or B, or with one of Al or Zn where the precursor alone deposits under 0.15) with or after a steep rise, even if it then levels off. Where the hundredfold dose gave under 45, but over 13.5 and over 22.5 times the usual growth, a dose 1,000 times as long was run too, which counts only if its own rise is steep. All those runs start from the clean face, which a longer dose can poison sooner, so a rise can be missed. The amounts are given up to 400 °C, and not for the further runs. All four functionals put every checked deposition from a halide, a carbonyl or RuO4 too far uphill, by about half of its enthalpy's mean size, so a lack of growth, or etching, may be false even where they agree.", "doubt": "At 225 °C in rev-vdW-DF2; 250 to 275 °C in r²SCAN+rVV10; 225 °C in optB88-vdW; 175 to 225 and 325 to 350 °C in RPBE the deposit rises in step with the precursor's dose, though the precursor alone deposits almost nothing. That run has only the shared steps, and may crowd the precursor's own O, N or Si differently, so either result may be false. The precursor's carbon has no sink in the model's main runs, so any that stays shuts the face, and limits the growth by assumption. A lack of deposition by the precursor alone, or a window's upper end, is therefore no sign that it's stable. In the other limit, if its carbon can also become graphite with no barrier, which may be too easy, the precursor alone first goes on depositing at 375 °C in rev-vdW-DF2. Only bare C atoms and chains become graphite, so any other fragments can jam the face, and delay that by over 100 K. At 100 °C in rev-vdW-DF2; 75 °C in optB88-vdW the cycles don't settle, but swing, and their mean is given. Such swings need the model's uniform layer, and may not be real.", "rev-vdW-DF2": {"outcomes": {"50 to 75 °C": "no growth of RhAl", "100 to 150 °C": "no growth of RhAl, with solid C favoured", "175 °C": "growth, with solid C favoured; the deposit rises steeply with a longer dose of Rh(CH2CHCH2)(CO)2, to several layers", "200 °C": "growth, with solid C favoured; the co-reactant by itself, from the clean face, goes on depositing its own metal", "225 °C": "growth, off the film's composition, with solid C favoured; the deposit rises steeply with a longer dose of Rh(CH2CHCH2)(CO)2, to several layers", "250 °C": "growth, off the film's composition, with solid C favoured; the co-reactant by itself, from the clean face, goes on depositing its own metal", "275 to 350 °C": "unlimited growth, off the film's composition, with solid C favoured; the co-reactant by itself, from the clean face, goes on depositing its own metal", "375 °C": "unlimited growth, off the film's composition, with solid C favoured", "400 to 475 °C": "unlimited growth, with solid C favoured", "500 °C": "unlimited growth, off the film's composition, with solid C favoured", "525 °C": "unlimited growth, off the film's composition, with solid C favoured; a dose converts or removes nearly all of the main solid within reach, so the amounts may depend on that assumed depth", "550 to 650 °C": "unlimited growth, off the film's composition, with solid C favoured; a dose converts or removes nearly all of the main solid within reach, so the amounts may depend on that assumed depth; the co-reactant by itself, from the clean face, goes on depositing its own metal"}, "°C": [100, 150, 200, 250, 300, 350, 400], "Rh in a cycle": [0.13, 0.047, 1.4, 25, 200, 1500, 7600], "Al in a cycle": [0.19, 0.047, 1.4, 11, 100, 880, 5500], "Rh from the precursor alone, with no sink for its carbon": [0, 0, 0, 0, 0, 0.023, 0.025], "Rh from the precursor alone, if its residues can form solids, and its carbon graphite, with no barrier": [0, 0, 0, 0, 0, 0.028, 5.0], "atoms from Al(CH3CH(CH2)CH3)3 alone, in one dose after a long exposure of the clean face": [0, 0, 0.36, 7.9, 94, 460, 1500], "atoms a nm² in a cycle with longer doses of Rh(CH2CHCH2)(CO)2": {"175 °C": {"times as long": [1, 10, 100, 1000], "Rh": [0.16, 1.5, 20, 190], "Al": [0.16, 1.5, 2.7, 2.7]}, "225 °C": {"times as long": [1, 10, 100], "Rh": [7.4, 64, 630], "Al": [4.9, 4.9, 4.9]}}, "atoms a nm² in a cycle with longer doses of Al(CH3CH(CH2)CH3)3": {"175 °C": {"times as long": [1, 10, 100], "Rh": [0.16, 0.26, 0.54], "Al": [0.16, 0.62, 5.9]}, "225 °C": {"times as long": [1, 10, 100], "Rh": [7.4, 5.2, 4.2], "Al": [4.9, 18, 52]}}, "where_the_layer_swings_from_cycle_to_cycle_so_that_the_last_ones'_mean_is_given": "100 °C", "C left in broken ligands by its first dose": [0.21, 5.2, 6.9, 12, 12, 12, 11], "at_150_°C_where_the_cycles_give_no_growth": {"left_on_each_nm2": {"CH2CCH*": 4.0, "Al(CH3CH(CH2)CH3)*": 3.2, "Al*": 0.47}, "most_limiting_step": "CH2CCH* + H* → CH2CCH2*, in the dose and purge of Rh(CH2CHCH2)(CO)2. Its barrier on the bare face is 1.09 eV. Made ten times faster both ways, it raises the growth a few cycles later from 0.047 to 0.079, the most of 21 tried that pile up no residue. Over the last 20 of 200 more cycles the mean growth is 0.081 with that haste, and 0.047 without."}}, "r²SCAN+rVV10": {"outcomes": {"50 °C": "no growth of RhAl", "75 °C": "no growth of RhAl, with solid C favoured", "100 to 125 °C": "no growth of RhAl", "150 °C": "self-limited growth", "175 to 200 °C": "no growth of RhAl, with solid C favoured", "225 °C": "growth, with solid C favoured; the co-reactant by itself, from the clean face, goes on depositing its own metal", "250 °C": "growth, with solid C favoured; the deposit rises steeply with a longer dose of Rh(CH2CHCH2)(CO)2, to several layers", "275 °C": "growth, off the film's composition, with solid C favoured; the deposit rises steeply with a longer dose of Rh(CH2CHCH2)(CO)2, to several layers", "300 °C": "unlimited growth, off the film's composition, with solid C favoured", "325 to 375 °C": "unlimited growth, off the film's composition, with solid C favoured; the co-reactant by itself, from the clean face, goes on depositing its own metal", "400 to 500 °C": "unlimited growth, off the film's composition, with solid C favoured", "525 to 575 °C": "unlimited growth, with solid C favoured", "600 to 650 °C": "unlimited growth, off the film's composition, with solid C favoured; a dose converts or removes nearly all of the main solid within reach, so the amounts may depend on that assumed depth; the co-reactant by itself, from the clean face, goes on depositing its own metal"}, "°C": [100, 150, 200, 250, 300, 350, 400], "Rh in a cycle": [0, 0.19, 0.11, 4.1, 61, 530, 3300], "Al in a cycle": [0, 0.19, 0.11, 3.6, 18, 160, 1100], "Rh from the precursor alone, with no sink for its carbon": [0.0062, 0.011, 0.0088, 0, 0, 0, 0.0093], "Rh from the precursor alone, if its residues can form solids, and its carbon graphite, with no barrier": [0.0062, 0.011, 0.0088, 0, 0, 0, 0.014], "atoms from Al(CH3CH(CH2)CH3)3 alone, in one dose after a long exposure of the clean face": [0, 0, 0.044, 1.0, 15, 150, 830], "atoms a nm² in a cycle with longer doses of Rh(CH2CHCH2)(CO)2": {"250 °C": {"times as long": [1, 10, 100], "Rh": [4.1, 45, 460], "Al": [3.6, 3.8, 3.8]}, "275 °C": {"times as long": [1, 10, 100], "Rh": [17, 190, 1900], "Al": [7.2, 7.3, 7.3]}}, "atoms a nm² in a cycle with longer doses of Al(CH3CH(CH2)CH3)3": {"250 °C": {"times as long": [1, 10, 100], "Rh": [4.1, 3.9, 3.6], "Al": [3.6, 10, 50]}, "275 °C": {"times as long": [1, 10, 100], "Rh": [17, 17, 12], "Al": [7.2, 43, 400]}}, "still_changing_in_the_last_cycle": "75 °C", "earlier_cycles_that_did_grow_where_the_last_doesn't,_if_ten_or_more": {"100 °C": 36, "125 °C": 11, "175 °C": 10}, "C left in broken ligands by its first dose": [0.45, 4.3, 4.7, 9.2, 12, 12, 12], "at_125_°C_where_the_cycles_give_no_growth": {"left_on_each_nm2": {"CH2CCH*": 3.9, "Al(CH3CH(CH2)CH3)*": 3.2, "H*": 0.3, "CO*": 0.089}, "most_limiting_step": "CH2CCH* + H* → CH2CCH2*, in the dose and purge of Rh(CH2CHCH2)(CO)2. Its barrier on the bare face is 1.22 eV. Made ten times faster both ways, it raises the growth a few cycles later from 0.12 to 0.47, the most of 9 tried that pile up no residue. Over the last 20 of 200 more cycles the mean growth is 0.5 with that haste, and 0.12 without."}}, "optB88-vdW": {"outcomes": {"50 °C": "no growth of RhAl", "75 to 150 °C": "no growth of RhAl, with solid C favoured", "175 °C": "self-limited growth, with solid C favoured", "200 °C": "growth, with solid C favoured; the deposit rises steeply with a longer dose of Rh(CH2CHCH2)(CO)2, to several layers", "225 °C": "growth, off the film's composition, with solid C favoured; the deposit rises steeply with a longer dose of Rh(CH2CHCH2)(CO)2, to several layers", "250 °C": "growth, off the film's composition, with solid C favoured; the co-reactant by itself, from the clean face, goes on depositing its own metal", "275 °C": "growth, with solid C favoured; the co-reactant by itself, from the clean face, goes on depositing its own metal", "300 °C": "unlimited growth, with solid C favoured; the co-reactant by itself, from the clean face, goes on depositing its own metal", "325 °C": "unlimited growth, off the film's composition, with solid C favoured; the co-reactant by itself, from the clean face, goes on depositing its own metal", "350 to 650 °C": "unlimited growth, off the film's composition, with solid C favoured; a dose converts or removes nearly all of the main solid within reach, so the amounts may depend on that assumed depth; the co-reactant by itself, from the clean face, goes on depositing its own metal"}, "°C": [100, 150, 200, 250, 300, 350, 400], "Rh in a cycle": [0.025, 0.039, 1.8, 12, 52, 250, 1600], "Al in a cycle": [0.014, 0.039, 1.8, 5.3, 56, 490, 3100], "Rh from the precursor alone, with no sink for its carbon": [0, 0, 0, 0, 0, 0.026, 0.028], "Rh from the precursor alone, if its residues can form solids, and its carbon graphite, with no barrier": [0, 0, 0, 0, 0, 0.029, 5.5], "atoms from Al(CH3CH(CH2)CH3)3 alone, in one dose after a long exposure of the clean face": [0, 0, 0.17, 3.9, 51, 270, 850], "atoms a nm² in a cycle with longer doses of Rh(CH2CHCH2)(CO)2": {"175 °C": {"times as long": [1, 10, 100, 1000], "Rh": [0.28, 2.4, 15, 110], "Al": [0.28, 2.2, 0.83, 0.83]}, "200 °C": {"times as long": [1, 10, 100], "Rh": [1.8, 11, 73], "Al": [1.8, 1.3, 1.3]}, "225 °C": {"times as long": [1, 10, 100], "Rh": [7.6, 35, 330], "Al": [1.7, 1.7, 2.3]}}, "atoms a nm² in a cycle with longer doses of Al(CH3CH(CH2)CH3)3": {"200 °C": {"times as long": [1, 10, 100], "Rh": [1.8, 3.0, 1.6], "Al": [1.8, 3.0, 2.1]}}, "still_changing_in_the_last_cycle": "225 °C", "earlier_cycles_that_did_grow_where_the_last_doesn't,_if_ten_or_more": {"100 °C": 15}, "where_the_layer_swings_from_cycle_to_cycle_so_that_the_last_ones'_mean_is_given": "75 °C", "C left in broken ligands by its first dose": [0.0087, 6.9, 8.9, 12, 12, 12, 9.8], "at_150_°C_where_the_cycles_give_no_growth": {"left_on_each_nm2": {"CH2CCH*": 4.0, "Al(CH3CH(CH2)CH3)*": 3.2, "Al*": 1.2}, "most_limiting_step": "CH2CCH* + H* → CH2CCH2*, in the dose and purge of Rh(CH2CHCH2)(CO)2. Its barrier on the bare face is 1.07 eV. Made ten times faster both ways, it raises the growth a few cycles later from 0.039 to 0.12, the most of 22 tried that pile up no residue. Over the last 20 of 200 more cycles the mean growth is 0.14 with that haste, and 0.038 without."}}, "RPBE": {"outcomes": {"50 °C": "no growth of RhAl", "75 to 125 °C": "no growth of RhAl, with solid C favoured", "150 to 225 °C": "growth, off the film's composition, with solid C favoured; the deposit rises steeply with a longer dose of Rh(CH2CHCH2)(CO)2, to several layers", "250 to 300 °C": "unlimited growth, off the film's composition, with solid C favoured", "325 to 350 °C": "growth, off the film's composition, with solid C favoured; the deposit rises steeply with a longer dose of Rh(CH2CHCH2)(CO)2, to several layers", "375 to 500 °C": "unlimited growth, off the film's composition, with solid C favoured", "525 to 650 °C": "no growth of RhAl, with solid C favoured"}, "°C": [100, 150, 200, 250, 300, 350, 400], "Rh in a cycle": [0.0087, 0.32, 6.4, 50, 130, 3.2, 1300], "Al in a cycle": [0, 0, 0, 0, 0, 0, 0], "Rh from the precursor alone, with no sink for its carbon": [0, 0, 0, 0, 0, 0.014, 0.011], "Rh from the precursor alone, if its residues can form solids, and its carbon graphite, with no barrier": [0, 0, 0, 0, 0, 0.24, 7.1], "atoms a nm² in a cycle with longer doses of Rh(CH2CHCH2)(CO)2": {"150 °C": {"times as long": [1, 10, 100, 1000], "Rh": [0.32, 2.9, 28, 280]}, "175 °C": {"times as long": [1, 10, 100], "Rh": [1.6, 15, 140]}, "200 °C": {"times as long": [1, 10, 100], "Rh": [6.4, 61, 610]}, "225 °C": {"times as long": [1, 10, 100], "Rh": [21, 200, 2000]}, "325 °C": {"times as long": [1, 10, 100], "Rh": [4.3, 2700, 31000]}, "350 °C": {"times as long": [1, 10, 100], "Rh": [3.2, 4800, 53000]}}, "earlier_cycles_that_did_grow_where_the_last_doesn't,_if_ten_or_more": {"100 °C": 17}, "C left in broken ligands by its first dose": [0.091, 6.6, 12, 12, 12, 12, 9.8], "at_125_°C_where_the_cycles_give_no_growth": {"left_on_each_nm2": {"CH2CCH*": 3.8, "Rh*": 0.31, "CHCHCH*": 0.079}, "most_limiting_step": "CH2CCH* + H* → CH2CCH2*, in the dose and purge of Rh(CH2CHCH2)(CO)2. Its barrier on the bare face is 1.01 eV. Made ten times faster both ways, it raises the growth a few cycles later from 0.046 to 0.25, the most of 9 tried that pile up no residue. Over the last 20 of 200 more cycles the mean growth is 0.29 with that haste, and 0.046 without."}}, "rev-vdW-DF2, if every adsorbate crowds every other": {"50 °C": "no growth of RhAl", "75 to 225 °C": "no growth of RhAl, with solid C favoured", "250 to 275 °C": "self-limited growth, off the film's composition, with solid C favoured", "300 °C": "self-limited growth, with solid C favoured", "325 °C": "growth, off the film's composition, with solid C favoured; the deposit rises steeply with a longer dose of Rh(CH2CHCH2)(CO)2, to several layers; the deposit rises steeply with a longer dose of Al(CH3CH(CH2)CH3)3, to several layers", "350 to 375 °C": "growth, off the film's composition, with solid C favoured; the deposit rises steeply with a longer dose of Rh(CH2CHCH2)(CO)2, to several layers", "400 °C": "unlimited growth, off the film's composition, with solid C favoured; a dose converts or removes nearly all of the main solid within reach, so the amounts may depend on that assumed depth", "425 °C": "unlimited growth, off the film's composition, with solid C favoured", "450 to 650 °C": "unlimited growth, with solid C favoured"}}, "one_simulated_cycle": {"about": "Cycle 100 of rev-vdW-DF2's simulation at 225 °C, on each nm². Only the largest amounts are given.", "doses": [{"dose": "Rh(CH2CHCH2)(CO)2", "gases_given_off_less_taken_up": {"CO(g)": 15, "Rh(CH2CHCH2)(CO)2(g)": -7.4, "CH2CCH2(g)": 4.5, "H2(g)": 2.5, "CH3CHCH2(g)": 2.4, "CH3C(CH2)CH3(g)": 2.1, "Al(CH3CH(CH2)CH3)2(CH2CHCH2)(g)": 0.14}, "left_after_its_purge": {"CH2CCH*": 3.7, "C2*": 0.21, "Rh*": 0.12}, "change_in_solids": {"Rh(s)": 5.1, "RhAl(s)": 2.3}}, {"dose": "Al(CH3CH(CH2)CH3)3", "gases_given_off_less_taken_up": {"CH3C(CH2)CH3(g)": 12, "H2(g)": 5.9, "Al(CH3CH(CH2)CH3)3(g)": -5.0, "CH2CCH2(g)": 0.39, "CH3CH(CH3)CH3(g)": 0.15}, "left_after_its_purge": {"CH2CCH*": 3.3, "Al(CH3CH(CH2)CH3)*": 2.5, "C2*": 0.22, "Rh*": 0.12}, "change_in_solids": {"RhAl(s)": 2.6, "Rh(s)": -2.6}}]}, "simulated_window_up_to_400_°C": {"rev-vdW-DF2": "none", "r²SCAN+rVV10": "150 °C", "optB88-vdW": "none", "RPBE": "none", "agreement": "The functionals disagree on whether there is one.", "rev-vdW-DF2, if every adsorbate crowds every other": "none", "what the precursor's own deposition leaves of each window if its carbon can also become graphite with no barrier": {"r²SCAN+rVV10": "150 °C"}, "self-limited growth, without the window's other conditions": {"rev-vdW-DF2": "none", "r²SCAN+rVV10": "150 °C", "optB88-vdW": "175 °C", "RPBE": "none"}}}